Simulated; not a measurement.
{"formula": "FeCoAlGe", "space_group": "F-43m", "property": "magnetocrystalline anisotropy and orbital moments", "method": {"name": "r²SCAN with spin–orbit coupling, in the projected form, by second variation, summed by tetrahedra", "program": "dft", "known_error": "On 20 ferromagnetic metals in our tests, given their measured structures and orders, it had the measured easy direction for 16 and the anisotropy constant within a factor of two for 10, but another order can reverse its sign. r²SCAN has no unique form for spins that can tilt. On 60 random magnets with small cells, in the DFT code but with smearing, older PAW data and coarser k-meshes, the spin–orbit part in its multicollinear form, which we trust less, differed from the projected form's by a median of 21%, and had the other sign for 6. In the projected form, second variation came within 10% of self-consistent runs for 56 of the 58 of those that had both."}, "notes": ["The anisotropy is for 0 K, and includes the dipolar energy. We haven't tested the orbital moments against measurements.", "The remaining notes are on the crystal's structure and ground state.", "r²SCAN puts the magnetic metals Cr, Fe and Co too low in energy beside many of their compounds, so one that has been made can seem unstable, most of all where that element is among its competing phases.", "r²SCAN can give a metal moments that are too large, or that the real one lacks, and can choose the wrong order."], "caution": "The crystal's structure or ground state is in some doubt; see the notes after the results.", "structure": {"cell": {"a": 5.692}, "sites": [["Fe", "4a", 0, 0, 0], ["Co", "4b", 0.5, 0.5, 0.5], ["Al", "4c", 0.25, 0.25, 0.25], ["Ge", "4d", 0.75, 0.75, 0.75]], "relaxed_in": "r²SCAN", "starting_structure": "a calculated one from the Alexandria database"}, "values": {"anisotropy_constant_MJ_per_m3": 0.63, "anisotropy_energy_meV_per_magnetic_atom": 0.18, "easy_axis": "c", "direction_is_clear_of_the_k_point_error": true, "orbital_moments_μB": {"spins along c": {"Fe": 0.019, "Co": 0.02}, "spins along a": {"Fe": 0.026, "Co": 0.025}}}, "ground_state": {"method": "r²SCAN", "program": "dft", "energy_above_hull_meV_per_atom": 160, "magnetic_order": "antiferromagnetic"}, "notes_on_the_results": {"notes": ["In the calculated order, spins are opposed in 2/3 of the Fe–Fe pairs at 4.02 Å and in none at 5.69 Å. The real crystal's pattern can be another.", "Spin–orbit coupling is added to the collinear state by second variation. In r²SCAN the spin moments within atomic spheres are Fe ±1.27, Co ±0.46 μB. The magnetic atoms are taken to be those of Fe.", "The easy axis is c. Spins at right angles to it, along a, cost 0.180 meV per magnetic atom more, so K = 0.63 MJ/m³. The order has less symmetry than the crystal, and this is for the domain whose spins are reversed by the shortest step along [011] and kept by that along [110].", "In meV per magnetic atom, the energy along a less that along c is made of +0.173 from spin–orbit coupling in second variation with smearing, +0.000 from removing the smearing and +0.007 from the dipolar fields between the atoms (without a sample's shape). Half the change in each element's spin–orbit energy is Fe +0.075, Co +0.085, Al +0.001, Ge +0.012. That splits what two elements cause together equally between them, and would add up to the first part if second order were exact.", "Orbital moments are means over a site's atoms, projected on orthogonalised (Löwdin) atomic orbitals, in second variation, and positive where parallel to the atom's spin.", "The dipolar part is summed over the spin density of the run without spin–orbit coupling. It leaves out each atom's field on itself, taking an atom to be all the points that lie nearest to it. With touching spheres as the atoms, it would be +0.006 meV per magnetic atom, in place of +0.007.", "In its projected form, r²SCAN sees the spin density only along the direction that is being tested, so a tilt of the spins away from that direction has no exchange field.", "The finest k-mesh has 4,000 points. The directions' energies are summed on it by tetrahedra, which have no smearing but converge more slowly with the k-mesh. The density, the spin and orbital moments and the elements' shares have a Gaussian smearing of 0.1 eV. The PAW data and the cutoff, of 561 eV, are the defaults of the DFT code.", "The remaining notes are on the crystal's structure and ground state.", "In its magnetic order, a distortion strains the crystal by up to 1.8%, which is averaged out in the structure that is given."]}, "run_times": {"this_property": ["r²SCAN single point (8 atoms, 500 k-points, spin-polarised): 23 s on 4 vCPUs (Intel Xeon).", "NumPy and SciPy, dipolar sum over the spin density: 4 s on 4 vCPUs (Intel Xeon).", "r²SCAN single point with force-theorem magnetic anisotropy, continued from the converged state (8 atoms, 500 k-points, 4,000-point k-mesh for the non-self-consistent bands, spin-polarised): 6.1 min on 4 vCPUs (Intel Xeon).", "Together these used 26 vCPU-minutes."]}}